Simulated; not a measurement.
{"formula": "RhSbAs", "space_group": "P2_1/c", "property": "doping limits", "method": {"name": "r²SCAN supercells of the charged native defects, at one k-point, corrected for their size, and set against HSE06's band edges", "program": "VASP 6.6.1, with our DFT code for the band edges and the permittivity, and pydefect 0.10.1 for the correction", "known_error": "Where two crystals' limits differed by 0.75 eV or more, the one with the lower value had reached the higher measured carrier density in 26 of 26 p-type pairs, mostly against three oxides, and 36 of 47 n-type ones, and in wide gaps the limits can be too hopeful by 0.7 eV or more."}, "notes": ["A limit is the Fermi level at which the first of these native defects costs nothing, and says nothing of whether a dopant dissolves or is shallow."], "caution": "The crystal's structure or ground state is in some doubt; see the notes after the results.", "values": {"host_band_gap_eV": 0.59, "p_type_limit_above_valence_band_eV": -0.71, "n_type_limit_below_conduction_band_eV": -0.88, "growth_for_these_limits": "the best for each doping"}, "structure": {"cell": {"a": 6.384, "b": 6.352, "c": 6.433, "beta": 114.83}, "sites": [["Rh", "4e", 0.2152, 0.008, 0.2062], ["Sb", "4e", 0.3445, 0.6285, 0.134], ["As", "4e", 0.1524, 0.1368, 0.8252]], "relaxed_in": "r²SCAN", "starting_structure": "a calculated one from the Materials Project"}, "ground_state": {"method": "r²SCAN", "program": "our DFT code", "energy_above_hull_meV_per_atom": 0, "magnetic_order": "none"}, "notes_on_the_results": {"notes": ["The limits are from vacancies of Rh, Sb and As; interstitial Rh, Sb and As; the antisites Rh on Sb, Rh on As, Sb on Rh, Sb on As, As on Rh and As on Sb. Net charges are in brackets, with any spin. The elements' usual charges are no guide here, so each is taken with its electrons paired at growing charges of both signs, up to one that is too great for it, and beyond 4 only as far as its ions' full charges lead. Unpaired electrons are tried where one of those states has a level for them. A listed state needn't be the defect's stable one anywhere in the gap, and at a high charge may include carriers that the host traps beside it. A defect that rebuilds its bonds in a way that wasn't calculated may cost less, which would make a limit too hopeful. The supercell has 72 atoms, and its images lie 11.7 Å apart. There, at one mean-value k-point, away from Γ, VASP relaxed 158 defect structures with PBEsol, and then, with r²SCAN, each defect's best at each charge that it held. A relaxation stops, often at its first step in the second functional, once it is predicted to gain under 4 meV more in the first or 8 meV in the second, and that gain is counted. One that runs out of steps may have up to 50 meV left. The size correction (after Kumagai and Oba) uses a static permittivity of 29 to 31 by axis, from our DFT code's perturbation theory with r²SCAN. That functional gives this crystal a direct gap of only 0.50 eV, so the permittivity is a rough one, from a coarse k-mesh that avoids the points of high symmetry.", "Aligned by the mean electrostatic potential, HSE06's valence-band top lies 0.17 eV below r²SCAN's, and its conduction-band bottom level with r²SCAN's, whose gap is 0.42 eV with the supercell's settings. These values leave out spin–orbit coupling, which narrows the ground state's gap by 0.03 eV. The chemical potentials are bounded by the crystal's competing phases, calculated in our DFT code with r²SCAN at 0 K. Any lower form of its own formula is ignored.", "p-type limit: −0.71 eV, counted from the valence-band top into the gap, and so inside the band. Only with the Fermi level there would interstitial Rh (3+) and Sb on Rh (4+) cost nothing. This is in the growth that favours p-type doping most, with chemical potentials, counted from the elements at 0 K, of −1.16 eV for Rh, −0.25 eV for Sb and −0.27 eV for As, in equilibrium with solid RhAs₂ from the Materials Project.", "In that growth, with the Fermi level at the valence-band top, the formation energies, in the order in which the donors would pin it, are 2.14 eV for interstitial Rh (3+), 2.85 eV for Sb on Rh (4+), 3.09 eV for As on Rh (4+), 2.57 eV for Sb on Rh (3+, spin 1/2), 2.65 eV for As on Rh (3+, spin 1/2), 3.71 eV for interstitial As (4+, spin 1/2), 5.04 eV for interstitial Sb (5+), 2.29 eV for interstitial Rh (2+, spin 1/2), 4.63 eV for interstitial Sb (4+, spin 1/2), 3.51 eV for interstitial As (3+), 2.39 eV for Sb on Rh (2+), 2.62 eV for As on Rh (2+), 4.35 eV for interstitial Sb (3+, spin 1), 1.84 eV for interstitial Rh (+), 3.70 eV for interstitial As (2+, spin 1/2), 3.79 eV for Rh on As (2+), 4.26 eV for interstitial Sb (2+, spin 1/2), 2.55 eV for As on Rh (+, spin 1/2), 2.65 eV for Sb on Rh (+, spin 1/2), 2.73 eV for the Sb vacancy (+), 2.95 eV for the Rh vacancy (+), 3.65 eV for Rh on As (+, spin 1/2), 3.97 eV for interstitial As (+) and 4.52 eV for interstitial Sb (+). Where a defect costs more at a greater charge, by these energies it never takes that charge with the Fermi level in the gap. Interstitial Rh (3+) has 3 As at 2.31 to 2.50 Å, 2 Sb at 2.48 to 2.60 Å and 1 Rh at 2.78 Å.", "n-type limit: −0.88 eV, counted from the conduction-band bottom into the gap, and so inside the band. Only with the Fermi level there would the Sb vacancy (4−, spin 1/2) cost nothing. This is in the growth that favours n-type doping most, with chemical potentials, counted from the elements at 0 K, of −1.30 eV for Rh, −0.16 eV for Sb and −0.22 eV for As, in equilibrium with solid RhAs₃ from the Materials Project and solid RhSb₃ from the Materials Project.", "In that growth, with the Fermi level at the conduction-band bottom, the formation energies, in the order in which the acceptors would pin it, are 3.52 eV for the Sb vacancy (4−, spin 1/2), 2.74 eV for the Rh vacancy (3−), 3.16 eV for the Sb vacancy (3−), 2.58 eV for the Rh vacancy (2−, spin 1/2), 3.94 eV for Rh on Sb (3−, spin 1/2), 2.78 eV for As on Rh (2−), 3.03 eV for the Sb vacancy (2−, spin 1/2), 3.57 eV for Rh on Sb (2−), 3.62 eV for Rh on As (2−), 2.07 eV for the As vacancy (−), 2.55 eV for As on Rh (−, spin 1/2), 2.63 eV for the Rh vacancy (−, spin 1), 2.88 eV for interstitial Rh (−), 3.03 eV for the Sb vacancy (−, spin 1), 3.44 eV for Rh on Sb (−, spin 1/2), 3.68 eV for Rh on As (−, spin 1/2), 4.48 eV for interstitial As (−) and 5.15 eV for interstitial Sb (−). Where a defect costs more at a greater charge, by these energies it never takes that charge with the Fermi level in the gap. Around the Sb vacancy (4−, spin 1/2), its 3 nearest Rh (at first 2.66 Å away) move about 0.1 Å outwards, and its nearest As (at first 2.67 Å away) moves about 0.25 Å inwards.", "The Rh vacancy (3+), the Rh vacancy (2+), the Sb vacancy (3+), the Sb vacancy (2+), the As vacancy (+), Rh on Sb (2+), Rh on Sb (+), Rh on As (4+), Rh on As (3+), Sb on As (2+), Sb on As (+), As on Sb (2+) and As on Sb (+) are left out, since each doesn't hold that charge here, and takes electrons from the valence band or from distant atoms. The Sb vacancy (5−), the As vacancy (3−), the As vacancy (2−), interstitial Rh (3−), interstitial Rh (2−), interstitial Sb (3−), interstitial Sb (2−), interstitial As (3−), interstitial As (2−), Rh on Sb (4−), Rh on As (4−), Rh on As (3−), Sb on Rh (2−), Sb on Rh (−), Sb on As (2−), Sb on As (−), As on Rh (4−), As on Rh (3−), As on Sb (2−) and As on Sb (−) are left out, since each doesn't hold that charge here, and gives electrons to the conduction band or to distant atoms. Whether a defect holds a charge was tested only in PBEsol or r²SCAN, so a state that is left out might be held with the Fermi level between r²SCAN's band edge and HSE06's. The p-type limit lies beyond r²SCAN's own band edge, so such a state could pin the Fermi level sooner. A hole or an electron in a wide orbital that is made of a band's own states is taken to move with that band's edge from r²SCAN to HSE06. The formation energies above include that change, which is 0.35 eV for the Rh vacancy (+), 0.17 eV for interstitial Sb (3+, spin 1), 0.35 eV for interstitial Sb (5+), 0.17 eV for interstitial As (4+, spin 1/2), 0.35 eV for Rh on As (2+), 0.17 eV for Rh on As (+, spin 1/2), 0.35 eV for Sb on Rh (4+), 0.17 eV for Sb on Rh (3+, spin 1/2), 0.35 eV for As on Rh (2+), 0.70 eV for As on Rh (4+), 0.17 eV for As on Rh (+, spin 1/2), 0.35 eV for As on Rh (3+, spin 1/2), −0.01 eV for the Rh vacancy (3−), −0.01 eV for the Sb vacancy (3−), −0.01 eV for the Sb vacancy (4−, spin 1/2), −0.01 eV for interstitial Rh (−), −0.01 eV for interstitial Sb (−), −0.01 eV for interstitial As (−), −0.01 eV for Rh on Sb (2−), −0.01 eV for Rh on Sb (3−, spin 1/2) and −0.01 eV for As on Rh (2−). Far inside a band, a charge state that wasn't calculated can form first. So may one that the defect doesn't hold at the band's edge. Such a limit can therefore be too hopeful, by up to about 1 eV.", "The remaining notes are on the crystal's structure and ground state.", "In r²SCAN, a gap as narrow as this crystal's is often half the real one, or less."]}, "run_times": {"this_property": ["Our DFT code, r²SCAN single point (12 atoms, 40 k-points): 6 s on 4 vCPUs (AMD EPYC 9R45).", "Our DFT code, HSE06 single point with band energies (12 atoms, 72 k-points, bands at 8 k-points): 3.7 min on 16 vCPUs (AMD EPYC).", "Our DFT code, r²SCAN single point with band energies (12 atoms, 90 k-points, bands at 4 k-points): 15 s on 4 vCPUs (AMD EPYC).", "Our DFT code, r²SCAN DFPT permittivity and Born charges with their ground state (12 atoms, 36 k-points): 2.7 min on 16 vCPUs (AMD EPYC).", "Our DFT code, r²SCAN DFPT Γ-point phonons with their ground state (12 atoms, 36 k-points): 12 min on 16 vCPUs (AMD EPYC).", "pydefect, finite-size charge corrections, 211 runs: 2 to 4 s each on 4 vCPUs, summing to 7.6 min.", "Its runs, timed or not, include those on the perfect crystal, and any on an element, but not those behind its hull of competing phases."]}}